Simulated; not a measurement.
{"subject": "Diffusion of Zr in place of Cu, with one Cu vacancy, along the (211) twin boundary of CuAl2 (θ phase)", "series": ["Vacancies, alone or with a guest, diffusing along the (211) twin boundary of CuAl2 (θ phase), in which the moving element changes", "Diffusion of Zr in place of Cu, with one Cu vacancy, along grain boundaries of CuAl2 (θ phase), in which the boundary changes"], "method": "Plane-wave PAW r²SCAN, at a cutoff of 450 eV, with no spin–orbit coupling, zero-point energy, tunnelling or entropy. The periodic cell has 144 sites and one defect, 8.4 Å from its images. Its size is fixed, as are the atoms at its second boundary, 14.1 Å away. The perfect crystal's cell has 96 sites, and meshes that are about as dense. A learned potential proposed the defect's forms and the hops between them, some of several atoms at once, within about 4.5 Å of the boundary. An optimiser of ours then relaxed on r²SCAN's forces the forms that might be lowest, and the forms and saddles of the lowest routes, aiming at 0.03 eV/Å, on 5 k-points and with a Gaussian smearing of 0.25 eV. Those runs had no spin. It passed by those of the host's hops that the potential, corrected by the case's DFT results, put about 0.3 eV or more under their route's top. Hops in which atoms pass from site to site in a ring round the cell, or that take an antisite about half its width from the rest of the defect, were left out. Each relaxed hop was traced from end to end, in steps that move no atom by more than about 1 Å, so a short one may have no points but its ends and its top. No frequencies were calculated. Each energy is a single point on 27 k-points, with a search for lower electronic states, extrapolated from a smearing of 0.15 eV. There the program solves a few k-points and interpolates to the rest, and the search's trials take a coarser mesh. The other methods are such single points on r²SCAN's deciding structures, on 27 k-points, scaled to their own volume of CuAl2: PBEsol (360 eV, lengths × 1.0011) and RPBE (360 eV, lengths × 1.0199). Lengths, charges and moments are r²SCAN's. A route is a chain of hops that carries Zr on without end, at least partly along the named direction, and its migration barrier is its highest point over that defect's lowest form. A guest and its vacancy or extra atom travel together, within about half the cell's width, so routes on which they part are left out. Of the host's atoms only Cu was sent from site to site, so forms and routes with antisites weren't sought, though any that turned up count. They could raise or lower the barrier. Each migration barrier counts from the lowest state in its own cell, so where the boundary binds the mover it can have a higher one than the crystal and still carry more.", "known_errors": "In random cases without a gap, a second search, twice as hard and on another potential, changed the easiest direction's value by 0.03 eV on average (2% of the mean value), and by over 0.1 eV in 4 of 32, and the other direction's by 0.02 eV on average (1% of the mean value), and by over 0.1 eV in 3 of 32. In tests, mostly of metals' grain boundaries, a new search in a cell of about twice the area changed the easiest direction's value by 0.15 eV on average (8% of the mean value), and by over 0.1 eV in 7 of 12, and the other direction's by 0.13 eV on average (6% of the mean value), and by over 0.1 eV in 3 of 11. One ordered boundary or interface at 0 K isn't a real one, which is more disordered and has many routes. ", "lab_check": "Too few measurements could be compared to pass or fail our migration barriers in conducting compounds. The mean error of r²SCAN was 1.56 eV for 3 loosely measured activation energies of guests in films of TiN (205% of their size, with all of ours too high). Such measurements disagree widely, and a film may have open gaps between its grains.", "clean_boundary": {"method": "r²SCAN", "crystal": "θ phase", "disorientation_deg": 68.16, "energy_J_m2": 0.283, "excess_volume_A": -0.0, "work_of_separation_J_m2": 2.2, "roomiest_hole_radius_A": 2.11, "roomiest_hole_radius_in_the_bulk_A": 1.85, "repeat_in_coincidence_cells": 1, "found_by": "A search of 873 trials on interatomic potentials, ranked by the learned PET-MAD, varied the grains' slide, the boundary's number of atoms and its repeat, at the crystal's composition. r²SCAN relaxed the lowest candidates, and this is the lowest of those that ended soundly, or the simplest that ties with it."}, "doubts": ["At the boundary a lone Cu vacancy's lowest route passes through antisites in r²SCAN. Those weren't sought systematically beside the guest, so the guest's barrier may be too high, and its values don't compare with that vacancy's.", "Some of these results are doubtful; see the notes after them."], "in_the_perfect_crystal": [{"defect": "Zr in place of Cu, with one Cu vacancy", "searched": {"PET-MAD": {"starts": 111, "forms": 47, "paths": 251}, "r²SCAN": {"forms": 5, "paths": 2}}, "forms": [{"form": "A", "Zr": {"neighbours_A": {"Al": [2.88, 2.88, 2.89, 2.9, 3.01, 3.01, 3.03, 3.03], "Cu": [3.17, 3.18, 3.19, 3.2, 3.23, 3.23]}, "next_atom_beyond_those_A": 3.56, "Voronoi_volume_A3": 19.9, "from_the_nearest_Cu_site_A": 3.22, "Bader_charge_e": 1.25}, "antisites": ["Al on Cu, 2.6 Å from the empty site", "Al on Cu, 4.2 Å from the empty site"], "atoms_between_sites": ["Zr"], "element_of_the_empty_site": "Al", "emptiest_Cu_site_before_it_was_emptied": {"neighbours_A": {"Cu": [2.4, 2.4], "Al": [2.56, 2.56, 2.56, 2.56, 2.56, 2.56, 2.56, 2.56]}, "next_atom_beyond_those_A": 4.24, "Voronoi_volume_A3": 12.1}, "nearest_atom_to_that_site_now_A": 0.21, "Zr_to_that_A": 3.23, "host_atoms_well_off_their_sites": 2, "over_the_lowest_form_eV": {"r²SCAN": 0.0}}, {"form": "B", "Zr": {"neighbours_A": {"Al": [2.87, 2.87, 2.9, 2.9, 3.01, 3.02, 3.03, 3.03], "Cu": [3.18, 3.19, 3.19, 3.2, 3.2, 3.21]}, "next_atom_beyond_those_A": 3.55, "Voronoi_volume_A3": 19.9, "from_the_nearest_Cu_site_A": 3.23}, "antisites": ["Al on Cu, 2.6 Å from the empty site", "Al on Cu, 4.2 Å from the empty site"], "atoms_between_sites": ["Zr"], "element_of_the_empty_site": "Al", "emptiest_Cu_site_before_it_was_emptied": {"neighbours_A": {"Cu": [2.4, 2.4], "Al": [2.56, 2.56, 2.56, 2.56, 2.56, 2.56, 2.56, 2.56]}, "next_atom_beyond_those_A": 4.24, "Voronoi_volume_A3": 12.1}, "nearest_atom_to_that_site_now_A": 0.21, "Zr_to_that_A": 3.23, "host_atoms_well_off_their_sites": 2, "over_the_lowest_form_eV": {"r²SCAN": 0.0}}, {"form": "C", "Zr": {"neighbours_A": {"Cu": [2.68, 2.7, 2.76], "Al": [2.78, 2.88, 2.92, 2.98, 2.98, 3.13, 3.15, 3.17, 3.18, 3.21, 3.27]}, "next_atom_beyond_those_A": 3.92, "Voronoi_volume_A3": 18.4, "from_the_nearest_Cu_site_A": 2.46}, "antisites": ["Al on Cu, 2.6 Å from the empty site", "Al on Cu, 4.2 Å from the empty site", "Zr on Al, 2.9 Å from the empty site"], "element_of_the_empty_site": "Al", "emptiest_Cu_site_before_it_was_emptied": {"neighbours_A": {"Cu": [2.4, 2.4], "Al": [2.56, 2.56, 2.56, 2.56, 2.56, 2.56, 2.56, 2.56]}, "next_atom_beyond_those_A": 4.24, "Voronoi_volume_A3": 12.1}, "nearest_atom_to_that_site_now_A": 0.15, "Zr_to_that_A": 2.65, "host_atoms_well_off_their_sites": 2, "over_the_lowest_form_eV": {"r²SCAN": 1.54}}, {"form": "D", "Zr": {"neighbours_A": {"Cu": [2.55, 2.56]}, "next_atom_beyond_those_A": 2.86, "Voronoi_volume_A3": 19.3, "from_the_nearest_Cu_site_A": 2.11, "Bader_charge_e": 1.24}, "antisites": ["Al on Cu, 2.6 Å from the empty site", "Al on Cu, 4.2 Å from the empty site"], "atoms_between_sites": ["Zr"], "element_of_the_empty_site": "Al", "emptiest_Cu_site_before_it_was_emptied": {"neighbours_A": {"Cu": [2.4, 2.4], "Al": [2.56, 2.56, 2.56, 2.56, 2.56, 2.56, 2.56, 2.56]}, "next_atom_beyond_those_A": 4.24, "Voronoi_volume_A3": 12.1}, "nearest_atom_to_that_site_now_A": 0.15, "Zr_to_that_A": 3.17, "host_atoms_well_off_their_sites": 2, "over_the_lowest_form_eV": {"r²SCAN": 2.03}}], "main_hops": [{"hop": 1, "between_forms": ["C", "D"], "atoms_that_move_A": [["Zr", 1.34]], "Zr_at_the_top": {"neighbours_A": {"Cu": [2.55, 2.56]}, "next_atom_beyond_those_A": 2.86, "Voronoi_volume_A3": 19.3, "Bader_charge_e": 1.24}, "top": "Its higher end, as no barrier was found between the two.", "top_over_its_two_ends_eV": {"r²SCAN": [0.5, 0.0]}, "top_over_the_lowest_form_eV": {"r²SCAN": 2.03}}], "lowest_route_in_any_direction": {"hops_in_a_repeat": 26, "repeat_A": 4.8, "highest_hop": 1, "migration_barrier_eV": {"r²SCAN": 2.03, "PBEsol": 1.81, "RPBE": 1.74}}}], "at_the_boundary": [{"defect": "Zr in place of Cu, with one Cu vacancy", "searched": {"PET-MAD": {"starts": 542, "forms": 460, "paths": 504}, "r²SCAN": {"forms": 20, "paths": 13, "further_tops_looked_at": 12}}, "forms": [{"form": "A", "Zr": {"height_A": 0.99, "neighbours_A": {"Cu": [2.75, 2.78, 2.88, 3.05, 3.22], "Al": [2.81, 2.84, 2.87, 2.93, 2.96, 2.98, 2.98, 3.05, 3.24, 3.36]}, "next_atom_beyond_those_A": 4.03, "Voronoi_volume_A3": 17.5, "from_the_nearest_Cu_site_A": 2.32}, "antisites": ["Al on Cu, 5.1 Å from the empty site", "Zr on Al, 2.5 Å from the empty site"], "element_of_the_empty_site": "Cu", "emptiest_Cu_site_before_it_was_emptied": {"height_A": 0.71, "neighbours_A": {"Cu": [2.38, 2.42, 2.47], "Al": [2.54, 2.55, 2.56, 2.57, 2.64, 2.67, 2.78]}, "next_atom_beyond_those_A": 3.09, "Voronoi_volume_A3": 12.7}, "nearest_atom_to_that_site_now_A": 0.21, "Zr_to_that_A": 2.92, "host_atoms_well_off_their_sites": 1, "over_the_lowest_form_eV": {"r²SCAN": 0.0}}, {"form": "B", "Zr": {"height_A": 0.94, "neighbours_A": {"Cu": [2.73, 2.78, 2.79, 2.9, 3.23], "Al": [2.8, 2.9, 2.91, 2.95, 2.96, 2.97, 3.02, 3.02, 3.2, 3.23]}, "next_atom_beyond_those_A": 4.24, "Voronoi_volume_A3": 17.2, "from_the_nearest_Cu_site_A": 2.46}, "antisites": ["Al on Cu, 5.2 Å from the empty site", "Zr on Al, 2.5 Å from the empty site"], "element_of_the_empty_site": "Cu", "emptiest_Cu_site_before_it_was_emptied": {"height_A": 1.74, "neighbours_A": {"Cu": [2.42, 2.47, 2.56], "Al": [2.46, 2.49, 2.49, 2.51, 2.52, 2.52, 2.63]}, "next_atom_beyond_those_A": 3.93, "Voronoi_volume_A3": 11.9}, "nearest_atom_to_that_site_now_A": 2.33, "Zr_to_that_A": 2.66, "host_atoms_well_off_their_sites": 1, "over_the_lowest_form_eV": {"r²SCAN": 0.04}}, {"form": "C", "Zr": {"height_A": 0.84, "neighbours_A": {"Cu": [2.71, 2.77, 2.79, 2.87, 2.94], "Al": [2.76, 2.89, 2.9, 2.93, 2.95, 2.96, 2.97, 3.04, 3.38, 3.41]}, "next_atom_beyond_those_A": 3.84, "Voronoi_volume_A3": 16.8, "from_the_nearest_Cu_site_A": 2.47}, "antisites": ["Al on Cu, 4.2 Å from the empty site", "Zr on Al, 3.6 Å from the empty site"], "element_of_the_empty_site": "Cu", "emptiest_Cu_site_before_it_was_emptied": {"height_A": 0.71, "neighbours_A": {"Cu": [2.38, 2.42, 2.47], "Al": [2.54, 2.55, 2.56, 2.57, 2.64, 2.67, 2.78]}, "next_atom_beyond_those_A": 3.09, "Voronoi_volume_A3": 12.7}, "nearest_atom_to_that_site_now_A": 0.24, "Zr_to_that_A": 2.8, "host_atoms_well_off_their_sites": 1, "over_the_lowest_form_eV": {"r²SCAN": 0.06}}, {"form": "D", "Zr": {"height_A": 0.36, "neighbours_A": {"Cu": [2.71, 2.85, 3.03], "Al": [2.73, 2.8, 2.83, 2.83, 2.92, 2.99, 3.06, 3.13, 3.29, 3.39]}, "next_atom_beyond_those_A": 3.44, "Voronoi_volume_A3": 17.6, "from_the_nearest_Cu_site_A": 1.1}, "emptiest_Cu_site_before_it_was_emptied": {"height_A": 1.74, "neighbours_A": {"Cu": [2.42, 2.47, 2.56], "Al": [2.46, 2.49, 2.49, 2.51, 2.52, 2.52, 2.63]}, "next_atom_beyond_those_A": 3.93, "Voronoi_volume_A3": 11.9}, "nearest_atom_to_that_site_now_A": 1.39, "Zr_to_that_A": 1.39, "over_the_lowest_form_eV": {"r²SCAN": 0.58}}, {"form": "E", "Zr": {"height_A": 1.11, "neighbours_A": {"Al": [2.73, 2.74, 2.8, 2.81, 2.96, 2.98, 3.11, 3.15, 3.16, 3.18, 3.19], "Cu": [2.91, 3.4]}, "next_atom_beyond_those_A": 3.45, "Voronoi_volume_A3": 18.3, "from_the_nearest_Cu_site_A": 1.12, "Bader_charge_e": 0.92}, "emptiest_Cu_site_before_it_was_emptied": {"height_A": 0.71, "neighbours_A": {"Cu": [2.38, 2.42, 2.47], "Al": [2.54, 2.55, 2.56, 2.57, 2.64, 2.67, 2.78]}, "next_atom_beyond_those_A": 3.09, "Voronoi_volume_A3": 12.7}, "nearest_atom_to_that_site_now_A": 1.31, "Zr_to_that_A": 1.31, "over_the_lowest_form_eV": {"r²SCAN": 0.59}}, {"form": "F", "Zr": {"height_A": 0.31, "neighbours_A": {"Cu": [2.68, 2.89, 2.93, 2.95], "Al": [2.78, 2.89, 2.89, 2.92, 2.94, 3.0, 3.03, 3.16, 3.36]}, "next_atom_beyond_those_A": 3.49, "Voronoi_volume_A3": 17.9, "from_the_nearest_Cu_site_A": 1.06}, "emptiest_Cu_site_before_it_was_emptied": {"height_A": 1.74, "neighbours_A": {"Cu": [2.42, 2.47, 2.56], "Al": [2.46, 2.49, 2.49, 2.51, 2.52, 2.52, 2.63]}, "next_atom_beyond_those_A": 3.93, "Voronoi_volume_A3": 11.9}, "nearest_atom_to_that_site_now_A": 2.25, "Zr_to_that_A": 5.0, "host_atoms_well_off_their_sites": 2, "over_the_lowest_form_eV": {"r²SCAN": 1.34}}, {"form": "G", "Zr": {"height_A": 0.25, "neighbours_A": {"Al": [2.76, 2.81, 2.87, 2.91, 2.94, 3.02, 3.02, 3.09, 3.26, 3.37], "Cu": [2.86, 2.93]}, "next_atom_beyond_those_A": 3.54, "Voronoi_volume_A3": 19.2, "from_the_nearest_Cu_site_A": 2.27}, "antisites": ["Al on Cu, 4.1 Å from the empty site"], "atoms_between_sites": ["Al", "Zr"], "element_of_the_empty_site": "Cu", "emptiest_Cu_site_before_it_was_emptied": {"height_A": 1.74, "neighbours_A": {"Cu": [2.42, 2.47, 2.56], "Al": [2.46, 2.49, 2.49, 2.51, 2.52, 2.52, 2.63]}, "next_atom_beyond_those_A": 3.93, "Voronoi_volume_A3": 11.9}, "nearest_atom_to_that_site_now_A": 0.36, "Zr_to_that_A": 3.09, "host_atoms_well_off_their_sites": 1, "over_the_lowest_form_eV": {"r²SCAN": 1.39}}], "main_hops": [{"hop": 1, "between_forms": ["G", "E"], "atoms_that_move_A": [["Al", 2.76], ["Cu", 2.57], ["Zr", 2.1], ["Al", 1.08], ["Al", 0.82]], "Zr_at_the_top": {"height_A": 0.92, "neighbours_A": {"Cu": [2.57, 2.86], "Al": [2.66, 2.7, 2.7, 2.85, 2.86, 3.01, 3.03, 3.1, 3.25, 3.31]}, "next_atom_beyond_those_A": 3.65, "Voronoi_volume_A3": 17.5}, "top_over_its_two_ends_eV": {"r²SCAN": [0.75, 1.55]}, "top_over_the_lowest_form_eV": {"r²SCAN": 2.14}}, {"hop": 2, "between_forms": ["one that isn't listed", "one that isn't listed"], "atoms_that_move_A": [["Zr", 2.41], ["Al", 1.24]], "Zr_at_the_top": {"height_A": 0.29, "neighbours_A": {"Cu": [2.57, 2.57], "Al": [2.72, 2.77, 2.84, 2.99, 3.02, 3.03, 3.11, 3.15]}, "next_atom_beyond_those_A": 3.34, "Voronoi_volume_A3": 18.7}, "top_over_the_lowest_form_eV": {"r²SCAN": 2.17}}, {"hop": 3, "between_forms": ["F", "D"], "atoms_that_move_A": [["Cu", 2.46], ["Al", 1.56]], "Cu_at_the_top": {"height_A": 1.71, "neighbours_A": {"Al": [2.28, 2.34, 2.36, 2.79], "Cu": [2.43, 2.59]}, "next_atom_beyond_those_A": 3.0, "Voronoi_volume_A3": 14.3}, "top_over_its_two_ends_eV": {"r²SCAN": [0.82, 1.59]}, "top_over_the_lowest_form_eV": {"r²SCAN": 2.17}}, {"hop": 4, "between_forms": ["one that isn't listed", "one that isn't listed"], "atoms_that_move_A": [["Zr", 3.24], ["Al", 2.62]], "Zr_at_the_top": {"height_A": 0.76, "neighbours_A": {"Cu": [2.61, 2.63, 2.68], "Al": [2.73, 2.77, 2.8, 2.8, 2.86, 2.88, 2.91, 3.13, 3.31]}, "next_atom_beyond_those_A": 3.71, "Voronoi_volume_A3": 16.1}, "top_over_the_lowest_form_eV": {"r²SCAN": 2.19}}], "lowest_route_along_[01-1]": {"hops_in_a_repeat": 17, "repeat_A": {"[01-1]": 0.84, "normal to [01-1]": 4.8}, "highest_hop": 4, "migration_barrier_eV": {"r²SCAN": 2.19, "PBEsol": 2.14, "RPBE": 1.87}}, "lowest_route_along_the_normal_to_[01-1]": {"hops_in_a_repeat": 17, "repeat_A": {"[01-1]": 0.84, "normal to [01-1]": 4.8}, "highest_hop": 4, "migration_barrier_eV": {"r²SCAN": 2.19, "PBEsol": 2.14, "RPBE": 1.87}}}], "result": {"in the perfect crystal": {"migration_barrier_eV": {"r²SCAN": 2.03, "PBEsol": 1.81, "RPBE": 1.74}}, "along [01-1]": {"migration_barrier_eV": {"r²SCAN": 2.19, "PBEsol": 2.14, "RPBE": 1.87}}, "along the normal to [01-1]": {"migration_barrier_eV": {"r²SCAN": 2.19, "PBEsol": 2.14, "RPBE": 1.87}}, "segregation_energy_eV_negative_if_bound": {"r²SCAN": -0.45, "PBEsol": -0.63, "RPBE": -0.47}, "easiest_top_over_the_lowest_state_in_the_perfect_crystal_eV": {"r²SCAN": 1.74, "PBEsol": 1.51, "RPBE": 1.4}, "easiest_direction_less_the_perfect_crystal_eV": {"r²SCAN": 0.16, "PBEsol": 0.33, "RPBE": 0.13}, "agreement": "The methods agree on the sign. In r²SCAN, PBEsol and RPBE the migration barrier is higher along the boundary. They span 0.20 eV, or 61% of the largest.", "with_the_segregation_energy_counted": {"about": "That difference plus the segregation energy is the change in the activation energy of the flux that this defect carries, while it's dilute and in equilibrium with the perfect crystal. A strongly bound one soon fills its sites, and then gains less. Another defect may carry more.", "easiest_direction_less_the_perfect_crystal_eV": {"r²SCAN": -0.29, "PBEsol": -0.3, "RPBE": -0.34}, "agreement": "The methods agree on the sign. In r²SCAN, PBEsol and RPBE that flux has a lower activation energy along the boundary. They span 0.05 eV, or 15% of the largest."}, "log10_rates": {"about": "The common logarithm of (kT/h) exp(−E/kT), per second, with that migration barrier as E. The prefactor is assumed, and entropies and correlation are left out, so it may be off by a few powers of ten. It's for a defect that is already there.", "at_100_C": {"easiest direction": {"r²SCAN": -16.7, "PBEsol": -16.0, "RPBE": -12.4, "spread": 4.3}, "perfect crystal": {"r²SCAN": -14.5, "PBEsol": -11.6, "RPBE": -10.6, "spread": 3.9}}, "at_400_C": {"easiest direction": {"r²SCAN": -3.2, "PBEsol": -2.9, "RPBE": -0.9, "spread": 2.3}, "perfect crystal": {"r²SCAN": -2.1, "PBEsol": -0.4, "RPBE": 0.1, "spread": 2.2}}}}, "structures": {"of": "Zr in place of Cu, with one Cu vacancy, at the boundary, relaxed in r²SCAN", "cell_A": [[6.8402, -4.8015, 0.0], [1.689, 9.603, 0.0], [0.0, 0.0, 28.1067]], "boundary_at_z_A": 14.05, "symbols": "Al Al Al Al Al Al Al Al Al Al Al Al Al Al Al Al Cu Cu Cu Cu Cu Cu Cu Cu Al Al Al Al Al Al Al Al Al Al Al Al Al Al Al Al Al Al Al Al Al Al Al Al Al Al Al Al Al Al Al Al Al Al Al Al Al Al Al Al Al Al Al Al Al Al Al Al Al Al Al Al Al Al Al Al Al Al Al Al Al Al Al Al Al Al Al Al Al Al Al Al Al Al Al Al Al Al Al Al Cu Cu Cu Cu Cu Cu Cu Cu Cu Cu Cu Cu Cu Cu Cu Cu Cu Cu Cu Cu Cu Cu Cu Cu Cu Cu Cu Cu Cu Cu Cu Cu Cu Cu Cu Cu Cu Cu Zr", "lowest_form_A": [[5.3, 4.05, 1.02], [6.82, 1.18, 1.32], [2.38, 4.43, 1.5], [3.8, 1.88, 1.7], [5.43, 0.67, 26.75], [0.71, 0.08, 27.03], [3.82, 3.08, 27.09], [7.02, 2.82, 27.39], [6.14, 8.85, 1.02], [7.67, 5.98, 1.32], [3.22, 9.23, 1.5], [4.64, 6.68, 1.7], [6.27, 5.47, 26.75], [1.55, 4.88, 27.03], [4.67, 7.88, 27.09], [7.87, 7.62, 27.39], [1.46, 2.08, 0.71], [7.63, 3.55, 1.82], [1.59, 2.34, 26.37], [3.09, 0.71, 27.65], [2.31, 6.88, 0.71], [8.48, 8.35, 1.82], [2.43, 7.14, 26.37], [3.93, 5.51, 27.65], [1.47, 2.06, 3.26], [3.87, 4.24, 3.67], [6.17, 2.62, 3.7], [8.5, 4.72, 4.0], [5.32, 0.22, 5.62], [7.68, 2.38, 5.91], [2.34, 0.77, 6.07], [4.7, 2.93, 6.33], [2.37, 3.19, 7.94], [3.85, 0.54, 8.28], [7.04, 3.7, 8.32], [0.87, 1.06, 8.7], [6.17, 1.32, 10.21], [0.87, 3.44, 10.53], [3.18, 1.84, 10.66], [4.66, 1.75, 12.98], [3.12, 4.23, 12.65], [5.55, 4.07, 11.07], [7.0, 2.58, 14.63], [1.56, 2.1, 13.13], [3.2, 0.78, 15.09], [1.66, 3.55, 15.37], [6.07, 0.18, 15.59], [4.62, 2.94, 15.8], [7.01, 2.73, 17.39], [4.61, 0.56, 17.75], [2.29, 2.16, 17.75], [0.0, 0.05, 18.07], [3.17, 4.57, 19.68], [0.84, 2.42, 20.0], [6.18, 4.04, 20.11], [3.83, 1.88, 20.43], [6.21, 1.65, 22.03], [4.71, 4.29, 22.36], [1.53, 1.1, 22.41], [7.7, 3.78, 22.76], [2.39, 3.5, 24.32], [7.72, 1.4, 24.61], [5.36, 3.0, 24.82], [3.05, 0.79, 25.1], [2.32, 6.86, 3.27], [4.71, 9.03, 3.67], [7.02, 7.41, 3.72], [9.35, 9.52, 4.0], [6.18, 5.05, 5.62], [8.52, 7.18, 5.94], [3.2, 5.56, 6.06], [5.53, 7.71, 6.36], [3.18, 7.99, 7.98], [4.71, 5.34, 8.28], [7.86, 8.52, 8.34], [1.7, 5.84, 8.67], [7.11, 6.18, 10.3], [1.72, 8.25, 10.52], [4.07, 6.67, 10.7], [6.32, 8.9, 10.98], [4.08, 9.12, 12.57], [8.71, 9.62, 13.0], [5.63, 6.56, 13.04], [2.53, 6.95, 13.14], [3.96, 5.59, 15.06], [2.5, 8.32, 15.46], [6.89, 5.17, 15.56], [5.51, 7.74, 15.75], [7.86, 7.47, 17.3], [5.45, 5.36, 17.73], [3.16, 6.96, 17.79], [0.8, 4.82, 18.09], [4.04, 9.36, 19.68], [1.69, 7.22, 20.0], [7.02, 8.83, 20.11], [4.69, 6.68, 20.43], [7.06, 6.45, 22.02], [5.55, 9.09, 22.36], [2.38, 5.9, 22.41], [8.54, 8.58, 22.77], [3.23, 8.3, 24.32], [8.57, 6.2, 24.62], [6.2, 7.8, 24.81], [3.9, 5.59, 25.1], [5.34, 0.29, 3.06], [3.82, 1.76, 4.24], [2.33, 3.23, 5.39], [8.53, 4.72, 6.54], [6.19, 1.39, 7.69], [4.72, 2.88, 8.89], [3.23, 4.31, 10.09], [6.97, 2.46, 12.25], [5.41, 4.11, 13.62], [0.83, 1.18, 15.82], [3.13, 4.49, 17.13], [4.65, 3.02, 18.32], [6.18, 1.56, 19.48], [0.0, 0.09, 20.63], [2.35, 3.42, 21.8], [3.88, 1.96, 22.97], [5.38, 0.52, 24.17], [7.74, 3.88, 25.31], [6.18, 5.1, 3.05], [4.68, 6.57, 4.24], [3.17, 8.03, 5.41], [9.38, 9.51, 6.55], [7.05, 6.18, 7.76], [5.53, 7.67, 8.9], [3.97, 9.19, 10.09], [1.68, 5.75, 11.18], [7.85, 7.44, 12.24], [6.3, 8.95, 13.6], [7.84, 7.42, 14.68], [1.6, 5.98, 15.94], [4.0, 9.29, 17.12], [5.52, 7.82, 18.31], [7.03, 6.36, 19.47], [0.84, 4.89, 20.63], [3.2, 8.23, 21.79], [4.72, 6.76, 22.97], [6.22, 5.32, 24.17], [8.58, 8.69, 25.31], [8.14, 4.84, 13.07]], "top_of_the_easiest_route_A": [[5.3, 4.05, 1.02], [6.82, 1.18, 1.32], [2.38, 4.43, 1.5], [3.8, 1.88, 1.7], [5.43, 0.67, 26.75], [0.71, 0.08, 27.03], [3.82, 3.08, 27.09], [7.02, 2.82, 27.39], [6.14, 8.85, 1.02], [7.67, 5.98, 1.32], [3.22, 9.23, 1.5], [4.64, 6.68, 1.7], [6.27, 5.47, 26.75], [1.55, 4.88, 27.03], [4.67, 7.88, 27.09], [7.87, 7.62, 27.39], [1.46, 2.08, 0.71], [7.63, 3.55, 1.82], [1.59, 2.34, 26.37], [3.09, 0.71, 27.65], [2.31, 6.88, 0.71], [8.48, 8.35, 1.82], [2.43, 7.14, 26.37], [3.93, 5.51, 27.65], [1.45, 2.06, 3.25], [3.84, 4.25, 3.67], [6.14, 2.63, 3.69], [8.46, 4.73, 3.99], [5.27, 0.25, 5.59], [7.62, 2.41, 5.9], [2.28, 0.79, 6.03], [4.62, 2.94, 6.3], [2.24, 3.2, 7.9], [3.76, 0.57, 8.26], [6.93, 3.74, 8.28], [0.76, 1.08, 8.67], [6.09, 1.38, 10.2], [0.76, 3.52, 10.55], [3.15, 1.9, 10.71], [5.42, 4.1, 10.84], [3.02, 4.23, 12.52], [7.69, 4.96, 12.88], [4.65, 1.82, 13.06], [1.49, 2.12, 13.3], [3.0, 0.71, 15.03], [1.8, 3.56, 15.49], [6.2, 0.36, 15.7], [4.51, 2.68, 15.95], [7.21, 2.64, 17.58], [4.75, 0.5, 17.88], [2.45, 2.1, 17.82], [0.23, 0.08, 18.11], [3.3, 4.53, 19.75], [0.96, 2.39, 20.04], [6.3, 4.01, 20.13], [3.93, 1.85, 20.49], [6.29, 1.63, 22.07], [4.79, 4.26, 22.37], [1.62, 1.07, 22.46], [7.77, 3.77, 22.78], [2.44, 3.48, 24.36], [7.74, 1.4, 24.62], [5.39, 2.99, 24.85], [3.07, 0.78, 25.1], [2.3, 6.87, 3.26], [4.69, 9.05, 3.67], [6.98, 7.42, 3.69], [9.31, 9.53, 3.98], [6.13, 5.06, 5.6], [8.46, 7.21, 5.91], [3.12, 5.58, 6.03], [5.47, 7.75, 6.34], [3.12, 8.03, 7.94], [4.61, 5.38, 8.26], [7.79, 8.56, 8.33], [1.61, 5.89, 8.61], [6.96, 6.23, 10.27], [1.62, 8.33, 10.46], [3.92, 6.7, 10.68], [6.28, 8.92, 11.02], [3.94, 9.1, 12.65], [8.7, 9.74, 13.08], [5.41, 6.72, 12.99], [2.42, 6.86, 13.26], [4.26, 5.46, 15.12], [0.84, 10.31, 15.63], [9.64, 3.56, 15.43], [5.72, 7.74, 15.77], [8.07, 7.54, 17.35], [5.75, 5.23, 17.57], [3.35, 6.94, 17.84], [1.0, 4.82, 18.16], [4.19, 9.32, 19.72], [1.79, 7.19, 20.04], [7.14, 8.77, 20.18], [4.8, 6.65, 20.43], [7.14, 6.41, 22.04], [5.62, 9.07, 22.38], [2.45, 5.87, 22.46], [8.61, 8.55, 22.8], [3.28, 8.28, 24.33], [8.59, 6.2, 24.62], [6.22, 7.79, 24.83], [3.93, 5.6, 25.1], [5.32, 0.3, 3.04], [3.79, 1.77, 4.22], [2.27, 3.25, 5.37], [8.46, 4.75, 6.53], [6.11, 1.41, 7.69], [4.58, 2.89, 8.82], [3.07, 4.36, 9.99], [0.76, 1.04, 11.22], [5.29, 4.26, 13.3], [6.92, 2.62, 12.2], [3.3, 4.5, 17.19], [4.78, 3.01, 18.41], [6.28, 1.51, 19.57], [0.12, 0.08, 20.66], [2.44, 3.4, 21.86], [3.94, 1.94, 23.0], [5.41, 0.5, 24.19], [7.76, 3.88, 25.32], [6.16, 5.11, 3.05], [4.64, 6.58, 4.23], [3.12, 8.05, 5.4], [9.3, 9.54, 6.52], [6.96, 6.22, 7.72], [5.45, 7.71, 8.89], [3.97, 9.19, 10.08], [1.58, 5.84, 11.18], [7.75, 7.42, 12.34], [6.31, 8.99, 13.61], [8.09, 7.7, 14.77], [1.86, 6.04, 15.92], [4.17, 9.27, 17.18], [5.68, 7.75, 18.32], [7.16, 6.31, 19.47], [0.95, 4.84, 20.7], [3.28, 8.19, 21.81], [4.78, 6.74, 22.97], [6.26, 5.31, 24.18], [8.6, 8.68, 25.32], [-1.55, -1.84, 14.81]]}, "notes_on_the_results": {"doubts": ["For Zr in place of Cu, with one Cu vacancy, at the boundary: its lowest form has an atom on another element's site, and might come apart. Such forms weren't sought systematically, so other cells may have one that was missed. In r²SCAN, at the relaxations' settings, it lies 0.55 eV under the lowest relaxed form with none, from which its barriers would be that much lower. The relaxed hops of its routes don't pass that form, so its barriers assume equilibrium between the forms, and leaving it may take more.", "For Zr in place of Cu, with one Cu vacancy, at the boundary: its route along [01-1] passes a form with an atom on another element's site, and such routes weren't sought systematically.", "For Zr in place of Cu, with one Cu vacancy, at the boundary: its route along the normal to [01-1] passes a form with an atom on another element's site, and such routes weren't sought systematically.", "For Zr in place of Cu, with one Cu vacancy, in the perfect crystal: its lowest form has an atom on another element's site, and might come apart. Such forms weren't sought systematically, so other cells may have one that was missed. The relaxed hops of its routes don't pass that form, so its barriers assume equilibrium between the forms, and leaving it may take more.", "For Zr in place of Cu, with one Cu vacancy, in the perfect crystal: its route in any direction passes a form with an atom on another element's site, and such routes weren't sought systematically."]}, "run_times": ["search for forms and paths on the learned potential PET-MAD, 2 runs (95 to 143 atoms): 25 to 8,028 s each on 16 vCPUs (AMD EPYC, Intel Xeon).", "r²SCAN relaxations of forms, paths and saddles in the DFT code, 17 runs (95 to 143 atoms): 9 to 100 s each on one H100.", "force constants on the learned potential PET-MAD, from which DFT's optimiser starts, 12 runs (95 to 143 atoms): 25 to 219 s each on 8 vCPUs (AMD EPYC, Intel Xeon).", "search for forms and paths on the learned potential PET-MAD, 14 runs (95 to 143 atoms): 2 to 1,268 s each on 8 vCPUs (AMD EPYC, Intel Xeon).", "r²SCAN single point, with a search for lower electronic states, in the DFT code, 11 runs (143 atoms): 34 to 48 s each on one H100.", "PBEsol stresses of the perfect crystal, for its lattice, in the DFT code (6 atoms): 51 s on 16 vCPUs (AMD EPYC).", "PBEsol single point, with a search for lower electronic states, in the DFT code, 4 runs (143 atoms): 19 to 28 s each on one H100.", "RPBE stresses of the perfect crystal, for its lattice, in the DFT code (6 atoms): 49 s on 16 vCPUs (AMD EPYC).", "RPBE single point, with a search for lower electronic states, in the DFT code, 4 runs (143 atoms): 19 to 23 s each on one H100.", "r²SCAN single point, with a search for lower electronic states, in the DFT code (144 atoms): 30 s on one H200.", "PBEsol single point, with a search for lower electronic states, in the DFT code (144 atoms): 15 s on one H200.", "RPBE single point, with a search for lower electronic states, in the DFT code (144 atoms): 20 s on one H200.", "r²SCAN relaxations of forms, paths and saddles in the DFT code, 4 runs (95 atoms): 134 to 1,344 s each on 8 vCPUs (AMD EPYC 9755).", "r²SCAN single point, with a search for lower electronic states, in the DFT code, 6 runs (95 to 96 atoms): 247 to 442 s each on 8 vCPUs (AMD EPYC, AMD EPYC 9755).", "PBEsol single point, with a search for lower electronic states, in the DFT code, 4 runs (95 to 96 atoms): 120 to 196 s each on 8 vCPUs (AMD EPYC, AMD EPYC 9755).", "RPBE single point, with a search for lower electronic states, in the DFT code, 4 runs (95 to 96 atoms): 129 to 242 s each on 8 vCPUs (AMD EPYC, AMD EPYC 9755)."]}